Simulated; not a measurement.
{"fragment": "CH3CHCH2", "formula": "C3H6", "face": "C54-TiSi₂(131)", "about": "Part of a network of reactions for the thermal atomic layer deposition of TiSi2 on itself. The slab was cut from the crystal at rev-vdW-DF2's lattice (a = 4.805, b = 8.267, c = 8.541 Å), and is 7.5 Å thick, with its lowest 50% of atoms held and Si and Ti outermost. In rev-vdW-DF2 its surface energy is 10% above that of the lowest face that was tried, (111), at chemical potentials midway between those of the film's equilibria with its two neighbouring solids. In rev-vdW-DF2's tests of this slab with Cl, CO and an adatom, a finer k-mesh than the energies' moved an energy of adsorption by up to 0.01 eV (0.8%), a wider cell (where the site was the same) by 0.008 eV (0.5%), and more held layers by 0.01 eV (0.7%), where the percentages are of those energies' mean size. By rev-vdW-DF2's static energies this ending would take up more Si even at the film's Si-poor limit, so a lone fragment here binds to a face that would probably be partly covered. The film is taken to be this form of the crystal, though it may grow in another, or be amorphous.", "method": "Plane-wave PAW DFT. rev-vdW-DF2 made the structures and vibrations, from starts that learned potentials proposed, and r²SCAN+rVV10, optB88-vdW and RPBE are single points on those structures. optB88-vdW is close kin to rev-vdW-DF2, so their agreement shows little, and RPBE has no dispersion, so it binds large fragments too weakly. A star marks what is adsorbed. Each fragment is alone in its cell on a clean face, where a film that grows is crowded and rough. Energies are electronic, with no zero-point energy unless they say so. The slab is Ti24Si48, with its lowest 36 atoms held, in a cell of 1.11 nm² by 25 Å, with a dipole correction. Its k-mesh is 2×2 shifted for structures and 3×3 shifted for energies, which are extrapolated from a Gaussian smearing of 0.2 eV. Each energy had a search for lower electronic states. rev-vdW-DF2's also tested for a magnet, and the other methods have spin only where it found one. Free molecules and solids were relaxed in rev-vdW-DF2 too, in cells and meshes of their own, and each method has one cutoff for them and the slab. Atoms count as bonded within 1.22 times the sum of their covalent radii plus 0.1 Å, and hollows of different stacking aren't told apart. Wavenumbers are with the slab held still, so by the reduced mass the stretch of a bond to one of its atoms is too low, by up to about half where that atom is much the lighter.", "search": "The learned potential PET-MAD relaxed 112 starts, which were made by docking it at random sites. It then tried 64 changes to the lowest. Another learned potential relaxed 144 more starts. DFT relaxed 5 of the proposed structures.", "known_errors": ["Against 9 binding energies of H, O and small molecules on Ru, Rh and Ir, derived from measurements, the mean absolute error was 0.33 eV (29% of the mean size) in rev-vdW-DF2, 0.49 (43%) in r²SCAN+rVV10, 0.33 (29%) in optB88-vdW and 0.29 (25%) in RPBE. In rev-vdW-DF2, all of them were too strong. RPBE's error is mostly that of NH₃ and two alkanes, which it binds too weakly or not at all. In rev-vdW-DF2, 7 differences between them of over 0.2 eV (0.61 on average) were 25% off, and 100% had the right sign. So rev-vdW-DF2 missed our pass mark (0.2 eV and 25%, with differences under 50% off and 85% right in sign). Trends between faces are barely tested. No measured case had a halogen, a precursor or a large ligand, or was on Mo or a compound.", "A random 75 early fragments were searched again, about three times as hard and from another seed. In rev-vdW-DF2 that found a state over 0.1 eV lower (3% of a mean formation energy) in 6 of them, by at most 0.8 eV. The larger ones among them had had about 50 to 65 starts on PET-MAD, where later ones have 112."], "adsorption_energy_eV": {"reaction": "CH3CHCH2(g) → CH3CHCH2*", "rev-vdW-DF2": -1.3, "r²SCAN+rVV10": -1.44, "optB88-vdW": -1.27, "RPBE": -0.44, "range": "1.00 eV, 90% of their mean size (0.17 eV without RPBE)", "signs": "agree"}, "formation_energy_eV": {"reaction": "3 CH4(g) → CH3CHCH2* + 3 H2(g)", "rev-vdW-DF2": 1.54, "r²SCAN+rVV10": 1.73, "optB88-vdW": 1.53, "RPBE": 2.6, "range": "1.07 eV, 58% of their mean size (0.20 eV without RPBE)", "signs": "agree"}, "desorption": {"about": "Whole, by detailed balance with an ideal gas, assuming that every collision sticks with no barrier, on 15 sites a nm². It may react sooner. The adsorbate's atoms vibrate harmonically on a rigid slab, with imaginary modes and those under 50 cm⁻¹ raised to that, which understates the entropy of what is loosely bound.", "°C": [200, 300, 400], "rev-vdW-DF2_zero_point_change_on_adsorbing_eV": 0.04, "free_energy_of_adsorption_at_10_Pa_eV": {"rev-vdW-DF2": [0.07, 0.36, 0.64], "r²SCAN+rVV10": [-0.07, 0.22, 0.5], "optB88-vdW": [0.1, 0.38, 0.66]}, "log10_rate_constant_per_s": {"rev-vdW-DF2": [4.9, 7.2, 8.8], "r²SCAN+rVV10": [3.4, 6.0, 7.7], "optB88-vdW": [5.1, 7.4, 8.9], "range": [1.7, 1.4, 1.2]}, "unbound_at_this_structure_or_too_weakly_bound_for_a_rate_in": ["RPBE"]}, "in_rev-vdW-DF2": {"bonded": "C to 1 Si; C to 1 Si and 1 Ti; H to 1 Ti", "bonds_to_the_slab_Å": {"C1–Si(s)": [1.94], "C4–Si(s)": [1.98], "C4–Ti(s)": [2.61], "H5–Ti(s)": [2.05]}, "own_bonds_Å": {"C1–H2": 1.1, "C1–H3": 1.11, "C1–C4": 1.53, "C4–H5": 1.14, "C4–C6": 1.53, "C6–H7": 1.1, "C6–H8": 1.1, "C6–H9": 1.1}, "bader_charge_e": -1.27, "bader_charges_e": {"C1": -0.6, "H2": 0.0, "H3": -0.0, "C4": -0.59, "H5": -0.09, "C6": 0.03, "H7": -0.0, "H8": -0.0, "H9": -0.01}, "work_function_eV": {"clean": 4.38, "with_it": 4.06}, "d_band_centre_of_the_bonded_atoms_when_clean_eV": 1.23, "largest_move_of_a_slab_atom_Å": 0.22, "wavenumbers_cm-1": "102 156 180 243 274 338 432 577 702 863 961 998 1008 1073 1124 1182 1342 1369 1383 1431 1437 2492 2894 2908 2958 2966 2995", "poses_and_their_eV_above_it_on_the_structures_mesh": [["C to 1 Si; C to 1 Si and 1 Ti; H to 1 Ti", 0.0], ["C to 1 Si and 1 Ti; H to 1 Ti; C to 1 Si", 0.0], ["C to 1 Si; C to 1 Si and 1 Ti; C to 1 Ti", 0.22], ["C to 1 Si; C to 1 Ti (×2); H to 1 Ti", 0.22], ["C to 1 Si and 1 Ti; C to 1 Si; H to 1 Ti", 0.23]], "structure_Å": "C1 0.00 0.00 1.81; H2 -0.57 -0.85 2.23; H3 0.85 0.22 2.49; C4 -0.89 1.23 1.61; H5 -0.18 2.10 1.41; C6 -1.64 1.70 2.86; H7 -2.32 0.91 3.22; H8 -0.94 1.94 3.68; H9 -2.25 2.60 2.65; Si(s) 0.67 -0.44 0.04; Ti(s) 0.04 2.20 -0.63; Si(s) -2.12 0.89 0.10"}, "run_times": ["a search for a fragment's poses with the learned potential PET-MAD (81 atoms): 387 s on 16 vCPUs (AMD EPYC).", "relaxations with a learned potential, and not DFT (81 atoms): 31 s on one shared H100.", "rev-vdW-DF2 relaxation of a slab, 6 runs (72 to 81 atoms): 31 to 114 s each on 16 vCPUs (AMD EPYC).", "rev-vdW-DF2 single point on a slab, with a search for lower electronic states, 3 runs (72 to 81 atoms): 14 to 344 s each on 16 vCPUs (AMD EPYC).", "r²SCAN+rVV10 single point on a slab, with a search for lower electronic states, 2 runs (72 to 81 atoms): 104 to 264 s each on 16 vCPUs (AMD EPYC, Intel Xeon).", "optB88-vdW single point on a slab, with a search for lower electronic states, 2 runs (72 to 81 atoms): 31 to 137 s each on 16 vCPUs (AMD EPYC, Intel Xeon).", "RPBE single point on a slab, with a search for lower electronic states, 2 runs (72 to 81 atoms): 25 to 40 s each on 16 vCPUs (AMD EPYC, Intel Xeon).", "rev-vdW-DF2 force constants of an adsorbate by finite differences in the DFT code, 2 runs (81 atoms): 391 to 476 s each on 16 vCPUs (AMD EPYC, Intel Xeon)."]}